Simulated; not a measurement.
{"material": "amorphous SiO₂/largely crystalline HfO₂ with an oxide layer of 50% Ga and 50% Lu", "family": "dipole layers between amorphous silica and largely crystalline hafnia", "design": {"dopant": "Ga", "codopant": "Lu", "share": 50}, "added_cations_1e14_per_cm2": {"Ga": 3.63, "Lu": 3.63}, "method": "Learned potentials made this structure. NEP89 quenched the two films, and PET-MAD relaxed them, and then, with every mass set to 25 u, melted the middle of the stack at 5000 K, held it at 3200 K for 4.5 ps, cooled it to 1400 K in 9 ps and then to 100 K, and relaxed it. r²SCAN at 500 eV (PAW, Γ point, dipole correction) then relaxed it for up to 12 steps, towards 0.12 eV/Å. Atoms tagged 0 stayed where the potentials put them, and those tagged 2 moved as one body. The undoped stacks' and crystalline oxides' values were calculated beforehand in the DFT code, with the same PAW files. A threshold shift is the vacuum step of a blank, which is the same stack with a layer of HfO₂, less this stack's.", "check_against_measurements": "This method missed its check: for six elements, differences between mean shifts were 0.32 V off, where 0.25 was allowed and predicting no change gives 0.44. That supports a large change's direction, and not its size. The other quantities are unchecked. No measured shift was compared for Ga. No measured shift was compared for Lu.", "limits": "There is no silicon channel, gate metal or fixed charge, and the layer was put at the interface by hand. The potentials have no explicit long-range electrostatics. PET-MAD's energies favour large dipoles more than r²SCAN's do, so it probably exaggerates differences between layers. The slab's free faces can set its gap. The melt's height is fixed by an assumed volume for each oxide, which the added thickness mostly repeats.", "note": "This is one small glass. Its step scatters from glass to glass by 0.6 to 1.2 V, depending on the layer, so only the mean of many is a prediction. A state's shares are as the DFT code divides it among the atoms, and another division would give other shares.", "zero_of_the_shifts": "The blank only adds HfO₂ to HfO₂, which should shift nothing, yet its vacuum step lies 0.26 ± 0.05 V from that of the stack with no layer, for an unknown cause. So the zero of these shifts is unsure by about that much, and those from the blank were mostly more negative than the measured ones.", "threshold_shift_of_all_cells_V": {"mean": 0.022, "standard_error": 0.071, "cells": 127, "mean_from_the_stack_with_no_layer": 0.288}, "r2SCAN": {"vacuum_step_hafnia_less_silica_eV": -0.567, "slab_gap_eV": 4.008, "highest_filled_state_shares": {"Si": 0.0, "O": 0.94, "Hf": 0.04, "Lu": 0.01, "Ga": 0.01}, "lowest_empty_state_shares": {"Si": 0.3, "O": 0.58, "Hf": 0.03, "Lu": 0.03, "Ga": 0.05}, "threshold_shift_V": -1.525, "largest_force_left_eV_per_angstrom": 0.112, "dopants": {"Ga": {"effective_coordination_number": 4.38, "oxygen_bond_angstrom": 1.89, "share_of_its_oxygens_on_Si": 0.31, "share_of_its_oxygens_on_Hf": 0.69}, "Lu": {"effective_coordination_number": 5.59, "oxygen_bond_angstrom": 2.228, "share_of_its_oxygens_on_Si": 0.5, "share_of_its_oxygens_on_Hf": 0.44}}, "Si_O_Si_bridges": 42, "oxygens_on_one_Si": 11, "O_O_bonds": 0}, "structure_from_the_learned_potentials": {"cell_angstrom": [10.5, 10.5, 29.0], "elements": "Si O Si Si Si O O O O Si O O Si O O O O O Si O O Si O O Si Si O Si O Si O O O O Si O O Si O Si O O O Si Si O Si Si Si O Si O O O Si O O O O O O O O Si O O O O O Si O O O Hf Hf Hf Hf Hf Hf O Hf O Hf O O O O O Hf Hf O O O O Hf O O O Hf O O O O O Hf O O O O Hf Hf Hf Hf O O O O O O O O Hf O Hf O O O Hf O O O O Hf O O O O Hf O Hf O O Hf O Lu O O Ga Ga Lu O O O O O O Ga Ga Lu O O O O Lu", "tags": "11110110001110111110001100100110001001000111100100111100011001000011011112122121111121212221122221111212121121221211221111211221112211222222122211111111111111111111", "positions_angstrom": [[8.848, 9.032, 12.0], [7.398, 9.699, 12.378], [4.958, 8.879, 10.556], [2.511, 7.655, 9.555], [8.864, 7.868, 6.452], [10.201, 2.27, 12.082], [1.83, 6.965, 10.831], [5.533, 2.681, 6.79], [7.373, 4.471, 6.15], [2.384, 2.802, 9.005], [1.751, 0.99, 13.276], [9.195, 3.992, 10.384], [5.092, 6.861, 12.846], [10.433, 10.126, 8.68], [5.25, 10.461, 10.663], [9.106, 1.444, 9.882], [8.655, 8.454, 10.48], [3.27, 1.704, 9.812], [7.676, 7.627, 9.472], [9.747, 3.645, 5.501], [7.304, 3.575, 8.594], [9.928, 2.061, 5.881], [4.749, 6.983, 14.457], [10.027, 10.158, 12.163], [4.35, 5.27, 8.909], [6.373, 3.944, 7.3], [3.428, 8.944, 9.94], [0.784, 9.171, 7.668], [3.167, 4.187, 8.79], [2.309, 6.627, 12.378], [1.21, 5.774, 13.155], [6.188, 0.344, 5.771], [8.029, 0.079, 7.616], [1.421, 7.861, 8.354], [10.051, 2.628, 10.525], [2.064, 2.247, 7.542], [4.922, 0.519, 8.123], [5.788, 3.583, 11.062], [10.311, 8.581, 6.531], [8.949, 4.845, 6.282], [3.718, 6.763, 8.989], [9.222, 7.856, 13.048], [4.919, 8.264, 12.033], [8.462, 4.648, 9.124], [4.755, 1.088, 9.645], [1.906, 10.106, 6.985], [2.13, 1.106, 6.408], [6.713, 9.901, 13.832], [5.07, 1.144, 6.623], [5.334, 5.141, 7.641], [1.403, 0.932, 14.931], [1.857, 10.054, 15.541], [7.212, 0.776, 14.566], [7.785, 6.007, 9.677], [7.746, 10.481, 6.01], [3.649, 1.097, 5.825], [9.071, 6.394, 5.777], [5.214, 4.861, 10.285], [6.344, 3.43, 12.49], [9.815, 1.931, 7.51], [0.899, 1.515, 5.41], [5.695, 2.333, 10.095], [9.45, 4.824, 7.839], [9.256, 0.728, 8.449], [8.181, 7.773, 7.937], [7.981, 8.925, 5.571], [3.829, 5.974, 12.281], [10.448, 0.936, 18.029], [8.751, 1.072, 5.293], [0.128, 0.966, 12.932], [6.136, 8.134, 9.685], [0.992, 2.899, 9.829], [7.061, 8.67, 18.025], [6.972, 9.175, 23.278], [5.27, 7.478, 18.169], [8.722, 6.591, 22.179], [5.22, 1.34, 22.176], [3.454, 5.079, 19.481], [5.22, 6.589, 22.18], [5.089, 9.075, 19.63], [6.978, 4.896, 19.59], [6.984, 0.867, 18.02], [8.743, 2.294, 18.27], [10.458, 3.42, 17.991], [1.719, 10.47, 23.647], [8.735, 3.752, 19.774], [10.475, 5.183, 21.699], [1.518, 6.27, 19.995], [10.472, 9.178, 23.278], [1.72, 6.59, 22.183], [10.468, 10.432, 21.694], [1.652, 1.058, 20.037], [5.087, 3.853, 19.78], [3.469, 10.427, 21.692], [10.471, 3.926, 23.28], [6.972, 2.452, 21.888], [1.719, 2.776, 23.704], [5.402, 6.346, 19.978], [8.709, 5.102, 16.558], [3.442, 3.528, 17.742], [8.766, 6.3, 20.092], [8.722, 8.027, 23.706], [8.7, 1.066, 19.985], [5.22, 10.468, 23.649], [6.958, 10.103, 19.637], [10.472, 7.708, 21.888], [1.824, 3.765, 19.667], [4.594, 8.855, 16.857], [8.719, 10.469, 23.653], [3.426, 10.198, 19.632], [8.722, 1.34, 22.178], [3.471, 9.176, 23.277], [10.408, 10.096, 19.529], [1.721, 8.03, 23.707], [5.29, 1.092, 20.058], [7.611, 6.102, 17.941], [6.973, 10.426, 21.693], [3.47, 7.702, 21.891], [3.303, 6.849, 18.469], [10.127, 8.528, 18.136], [3.454, 1.028, 18.172], [5.221, 2.32, 18.422], [10.47, 2.46, 21.885], [1.664, 2.228, 18.299], [10.373, 5.927, 17.832], [6.972, 7.702, 21.889], [8.718, 5.218, 23.65], [1.36, 7.4, 18.022], [8.644, 9.058, 20.037], [8.458, 3.142, 16.182], [5.221, 2.776, 23.702], [3.467, 5.175, 21.697], [10.498, 4.847, 19.584], [4.64, 3.93, 14.816], [6.968, 5.176, 21.694], [3.47, 2.453, 21.889], [5.219, 5.217, 23.652], [3.47, 3.924, 23.28], [8.722, 2.777, 23.706], [1.718, 1.342, 22.175], [2.324, 8.023, 13.251], [5.221, 8.027, 23.703], [6.971, 3.924, 23.278], [1.721, 5.219, 23.659], [0.531, 7.326, 14.364], [6.645, 6.464, 12.758], [7.098, 5.249, 15.177], [8.6, 7.637, 18.734], [7.823, 6.982, 14.122], [6.205, 10.163, 16.381], [10.274, 1.062, 14.547], [5.132, 5.737, 17.227], [5.136, 9.929, 14.253], [7.255, 8.673, 14.837], [1.798, 7.413, 16.102], [9.294, 6.391, 15.195], [3.709, 2.883, 15.958], [5.27, 5.527, 15.475], [3.424, 8.755, 15.013], [1.806, 9.098, 19.228], [2.004, 2.156, 15.883], [6.925, 3.424, 18.16], [5.268, 1.861, 16.302], [6.745, 2.873, 14.766]]}, "structure_after_r2SCAN": {"cell_angstrom": [10.5, 10.5, 29.0], "elements": "Si O Si Si Si O O O O Si O O Si O O O O O Si O O Si O O Si Si O Si O Si O O O O Si O O Si O Si O O O Si Si O Si Si Si O Si O O O Si O O O O O O O O Si O O O O O Si O O O Hf Hf Hf Hf Hf Hf O Hf O Hf O O O O O Hf Hf O O O O Hf O O O Hf O O O O O Hf O O O O Hf Hf Hf Hf O O O O O O O O Hf O Hf O O O Hf O O O O Hf O O O O Hf O Hf O O Hf O Lu O O Ga Ga Lu O O O O O O Ga Ga Lu O O O O Lu", "tags": "11110110001110111110001100100110001001000111100100111100011001000011011112122121111121212221122221111212121121221211221111211221112211222222122211111111111111111111", "positions_angstrom": [[8.652, 9.004, 12.006], [7.216, 9.675, 12.397], [4.878, 8.835, 10.537], [2.476, 7.609, 9.547], [8.864, 7.868, 6.452], [10.116, 2.253, 12.062], [1.733, 6.816, 10.717], [5.533, 2.681, 6.79], [7.373, 4.471, 6.15], [2.384, 2.802, 9.005], [1.541, 0.928, 13.301], [9.198, 4.017, 10.379], [4.902, 6.772, 12.83], [10.433, 10.126, 8.68], [5.184, 10.416, 10.657], [9.08, 1.462, 9.862], [8.528, 8.473, 10.467], [3.268, 1.707, 9.818], [7.603, 7.62, 9.445], [9.747, 3.645, 5.501], [7.304, 3.575, 8.594], [9.928, 2.061, 5.881], [4.494, 6.943, 14.421], [9.847, 10.113, 12.128], [4.35, 5.27, 8.909], [6.373, 3.944, 7.3], [3.335, 8.921, 9.957], [0.784, 9.171, 7.668], [3.167, 4.187, 8.79], [2.151, 6.45, 12.264], [1.064, 5.528, 12.973], [6.188, 0.344, 5.771], [8.029, 0.079, 7.616], [1.421, 7.861, 8.354], [10.032, 2.64, 10.512], [2.064, 2.247, 7.542], [4.922, 0.519, 8.123], [5.687, 3.542, 11.075], [10.311, 8.581, 6.531], [8.949, 4.845, 6.282], [3.718, 6.763, 8.989], [8.985, 7.783, 13.01], [4.789, 8.162, 11.982], [8.451, 4.656, 9.12], [4.742, 1.066, 9.648], [1.906, 10.106, 6.985], [2.13, 1.106, 6.408], [6.456, 9.792, 13.831], [5.07, 1.144, 6.623], [5.334, 5.141, 7.641], [1.105, 0.941, 14.934], [1.667, 10.153, 15.616], [6.858, 0.669, 14.623], [7.744, 6.007, 9.654], [7.746, 10.481, 6.01], [3.649, 1.097, 5.825], [9.071, 6.394, 5.777], [5.198, 4.837, 10.28], [6.075, 3.334, 12.548], [9.815, 1.931, 7.51], [0.899, 1.515, 5.41], [5.701, 2.306, 10.082], [9.45, 4.824, 7.839], [9.256, 0.728, 8.449], [8.181, 7.773, 7.937], [7.981, 8.925, 5.571], [3.685, 5.86, 12.219], [9.902, 0.964, 17.985], [8.751, 1.072, 5.293], [-0.064, 0.914, 12.899], [6.056, 8.114, 9.635], [0.986, 2.888, 9.832], [6.487, 8.541, 17.995], [6.392, 9.153, 23.204], [4.595, 7.522, 18.153], [8.142, 6.569, 22.106], [4.639, 1.317, 22.103], [2.861, 5.03, 19.446], [4.64, 6.566, 22.107], [4.486, 9.084, 19.565], [6.421, 4.916, 19.442], [6.429, 0.803, 17.991], [8.149, 2.271, 18.249], [9.823, 3.489, 17.837], [1.138, 10.448, 23.574], [8.176, 3.748, 19.718], [9.895, 5.16, 21.626], [1.0, 6.273, 19.96], [9.891, 9.156, 23.205], [1.14, 6.567, 22.11], [9.887, 10.409, 21.621], [1.075, 1.042, 19.961], [4.522, 3.846, 19.723], [2.888, 10.404, 21.619], [9.891, 3.903, 23.207], [6.392, 2.43, 21.815], [1.138, 2.754, 23.631], [4.815, 6.352, 19.92], [8.525, 4.898, 16.48], [2.93, 3.586, 17.69], [8.205, 6.314, 20.013], [8.142, 8.004, 23.632], [8.131, 1.014, 19.927], [4.64, 10.446, 23.576], [6.406, 10.044, 19.598], [9.892, 7.686, 21.815], [1.208, 3.74, 19.576], [4.08, 8.855, 16.75], [8.138, 10.446, 23.58], [2.841, 10.254, 19.572], [8.142, 1.318, 22.105], [2.891, 9.153, 23.204], [9.858, 10.071, 19.454], [1.14, 8.007, 23.634], [4.701, 1.07, 19.989], [7.46, 5.905, 17.792], [6.392, 10.403, 21.62], [2.89, 7.679, 21.818], [2.735, 6.674, 18.246], [9.59, 8.51, 18.027], [2.855, 1.092, 18.114], [4.652, 2.308, 18.386], [9.89, 2.437, 21.812], [1.083, 2.242, 18.206], [10.097, 5.901, 17.712], [6.391, 7.68, 21.816], [8.137, 5.195, 23.577], [0.873, 7.441, 17.83], [8.11, 9.026, 19.935], [7.93, 2.973, 16.177], [4.64, 2.754, 23.629], [2.887, 5.152, 21.624], [9.934, 4.896, 19.515], [4.283, 3.997, 14.878], [6.388, 5.154, 21.621], [2.89, 2.43, 21.816], [4.638, 5.195, 23.579], [2.889, 3.902, 23.207], [8.142, 2.754, 23.633], [1.138, 1.319, 22.101], [2.064, 7.856, 13.113], [4.641, 8.005, 23.63], [6.391, 3.901, 23.205], [1.14, 5.196, 23.586], [0.247, 7.056, 14.154], [6.437, 6.331, 12.719], [6.814, 5.159, 15.134], [8.07, 7.597, 18.602], [7.563, 6.83, 14.108], [5.753, 10.105, 16.334], [9.997, 0.992, 14.486], [4.972, 5.779, 17.301], [4.851, 9.808, 14.147], [6.972, 8.53, 14.793], [1.36, 7.48, 15.916], [9.075, 6.126, 15.026], [3.249, 2.957, 15.928], [5.045, 5.546, 15.532], [3.047, 8.745, 14.858], [1.288, 9.09, 19.108], [1.521, 2.272, 15.826], [6.351, 3.367, 18.123], [4.739, 1.816, 16.246], [6.286, 2.79, 14.785]]}, "run_times": ["melt and quench of 2 cells with the learned potential PET-MAD, 64 runs (164 atoms): 2,019 to 6,539 s each on 4 vCPUs (AMD EPYC, Intel Xeon).", "r²SCAN relaxation, 128 runs (164 atoms): 152 to 1,283 s each on 16 vCPUs (AMD EPYC, Intel Xeon).", "HSE06 single point, 3 runs (164 atoms): 629 to 732 s each on 16 vCPUs (AMD EPYC)."]}